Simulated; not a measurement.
{"material": "amorphous Ge₃₅Te₅₀Se₁₅", "nominal_atomic_percent": {"Ge": 35.0, "Se": 15.0, "Te": 50.0}, "how_its_cells_were_made": "A learned potential (a NEP) cooled 6 melts of about 100 atoms (starting temperature 1200 K) at 0.7 K/ps, under 0.3 GPa, and another, PET-MAD, annealed them. VASP, in r²SCAN+rVV10 without spin, then relaxed each glass's atoms and volume at 0 K. The melts were cooled under a load, which was chosen to bring six trial glasses near their measured densities. So fast a quench leaves more disorder than a real glass has, and the composition may really crystallise or unmix.", "cell": "Number 6 of 6. One cell's values scatter about the glass's.", "atoms_in_the_cell": {"Ge": 35, "Se": 15, "Te": 50}, "structure": {"method": "A learned potential's quench, last relaxed in r²SCAN+rVV10 by our DFT code.", "cubic_cell_side_angstrom": 14.745, "positions_angstrom": {"Ge": [[7.24, 7.51, 1.92], [13.91, 11.61, 8.42], [10.1, 11.29, 13.85], [11.55, 14.23, 11.71], [0.46, 10.06, 13.3], [7.15, 11.44, 6.04], [2.95, 0.92, 2.17], [6.44, 14.65, 7.53], [12.34, 11.81, 11.84], [3.65, 1.2, 10.35], [13.54, 6.19, 9.88], [1.69, 4.13, 11.88], [10.65, 2.24, 14.41], [12.18, 5.89, 5.35], [11.22, 10.62, 6.37], [4.2, 8.0, 14.56], [13.37, 13.1, 5.02], [1.37, 6.6, 14.24], [5.44, 12.01, 9.23], [6.38, 2.26, 1.11], [11.34, 2.82, 10.38], [7.76, 3.97, 8.8], [7.18, 1.39, 11.75], [5.53, 7.97, 6.61], [4.94, 7.74, 4.19], [1.21, 14.62, 13.93], [13.4, 9.63, 5.48], [9.01, 9.77, 5.6], [9.59, 7.33, 2.71], [9.36, 0.12, 0.08], [2.84, 3.57, 14.13], [9.75, 6.94, 9.77], [12.05, 8.94, 12.06], [4.26, 4.52, 8.35], [7.45, 9.3, 12.85]], "Se": [[11.68, 0.56, 9.6], [14.39, 13.56, 7.14], [11.62, 10.98, 8.72], [14.22, 11.21, 3.88], [7.9, 10.72, 14.69], [13.49, 3.71, 9.95], [5.98, 5.85, 3.15], [7.27, 0.05, 1.22], [14.44, 8.7, 11.53], [9.92, 3.31, 12.33], [9.89, 9.63, 3.34], [11.6, 6.51, 11.5], [14.43, 12.43, 10.61], [1.02, 8.78, 0.51], [4.81, 2.18, 13.96]], "Te": [[2.4, 8.11, 4.06], [8.12, 7.82, 7.08], [8.12, 12.51, 8.24], [13.37, 7.65, 3.82], [5.27, 14.12, 11.32], [3.19, 5.54, 1.12], [8.21, 3.94, 0.72], [3.35, 0.89, 7.75], [1.26, 1.3, 11.55], [4.81, 2.35, 3.21], [11.91, 9.26, 0.01], [4.46, 10.86, 13.78], [12.05, 3.2, 1.75], [2.3, 11.67, 12.16], [13.64, 11.94, 14.2], [10.71, 12.95, 1.17], [12.08, 7.25, 7.59], [7.77, 0.58, 5.31], [6.02, 9.66, 2.8], [1.99, 14.2, 4.02], [8.94, 13.97, 12.36], [10.32, 4.32, 8.39], [2.25, 5.76, 5.53], [10.83, 13.04, 5.41], [14.01, 0.35, 3.51], [0.85, 4.36, 3.61], [6.05, 13.28, 4.53], [7.38, 5.68, 10.71], [2.76, 10.71, 9.57], [13.44, 3.58, 5.19], [9.8, 5.24, 4.38], [6.76, 7.0, 14.02], [14.3, 4.93, 13.52], [2.84, 11.83, 1.27], [1.06, 2.16, 0.81], [10.89, 1.18, 3.27], [4.75, 10.49, 6.68], [10.74, 6.72, 0.44], [6.23, 4.19, 6.68], [4.83, 3.55, 10.77], [10.46, 2.49, 5.81], [12.82, 1.0, 13.41], [8.07, 1.39, 9.21], [3.85, 14.2, 0.14], [1.99, 3.3, 7.73], [0.45, 9.56, 7.48], [5.6, 9.81, 10.99], [2.96, 7.16, 12.25], [3.88, 7.12, 8.47], [9.46, 9.52, 11.19]]}}, "density": {"method": "The volume that VASP's r²SCAN+rVV10 gave after the learned potential's quench.", "known_error": "It was about 4% under the measured density in 32 chalcogenide glasses and films.", "g_per_cm3": 5.24}, "thermal_conductivity": {"method": "Calculated by the harmonic theory of Allen and Feldman, in r²SCAN+rVV10 without spin, by our plane-wave PAW DFT code. That relaxed the cell's atoms again at its volume, to 0.003 eV/Å, and found its force constants by perturbation theory, at 300 eV and Γ. They were interpolated to 4×4×4 wavevectors. The long-ranged forces of the Born charges are left out in this cell, where the filled and empty levels at that k-point, which may be a defect's, lie within 0.5 eV, and the levels there are smeared by 0.05 eV. A mode's diffusivity sums its couplings to the others by the heat flux, and we gave that sum's delta function a Gaussian's standard deviation of 0.32 meV, which is four spacings of the lower half of the modes. The modes have Bose–Einstein statistics, and the structure is frozen at every temperature. Anharmonicity, the long free paths of sound waves, any electrons' heat and a film's interfaces are left out.", "known_error": "It usually reads low, and it failed its check on changes. For about 35 chalcogenide glasses and films at room temperature, it gave a median of about 0.75 of the measured value, and 0.6 to 1.15 for eight in ten. Most bulk selenides read about 0.7, as did Ge₂Sb₂Te₅, the best-measured film, while one laboratory's films and two Te-rich glasses mostly read high. It followed the changes among bulk Ge–Ga–Se glasses, but among like tellurides it did worse than assuming none. Other temperatures are unchecked, and many such glasses soften or crystallise below 600 K.", "at_300_k_w_per_m_k": 0.131, "along_x_y_and_z_at_300_k_w_per_m_k": [0.135, 0.143, 0.113], "by_temperature_w_per_m_k": {"100 K": 0.122, "150 K": 0.127, "200 K": 0.129, "250 K": 0.13, "300 K": 0.131, "400 K": 0.131, "500 K": 0.131, "600 K": 0.131}}, "run_times": ["r²SCAN+rVV10 relaxation, perturbation theory and Allen–Feldman sums in our DFT code (100 atoms): 1,029 s on 16 vCPUs (AMD EPYC)."]}